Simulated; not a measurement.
{"formula": "Sn2Ta2O7", "space_group": "Fd-3m", "property": "cell", "units": {"volume": "Å³ per atom", "a": "Å"}, "notes": ["A calculated cell leaves out zero-point and thermal expansion, unless its method names them.", "The starting structure is a calculated one from the Materials Project, with 22 atoms in the primitive cell.", "A method without structure_from relaxed the crystal itself. Its time sums all of its runs on this crystal, with any search of magnetic orders. A method with structure_from starts from that ground state, whose runs its time leaves out, and so does one with relaxed_again_from, which then relaxes the crystal by its own method. Runs on elements and free atoms, which many crystals share, are mostly left out too. Machines differ, so like runs' times can differ severalfold. K-points are counted before symmetry."], "calculated": {"the local density approximation": [{"method": "LDA", "program": "our DFT code", "values": {"volume": 13.2, "a": 10.512}, "vCPU_hours": 0.051, "longest_run": "Our DFT code, LDA single point (22 atoms, 3×3×3 k-mesh, spin-polarised): 14 s on 4 vCPUs (Intel Xeon)"}], "GGAs": [{"method": "AM05", "program": "VASP 6.6.1", "values": {"volume": 13.6, "a": 10.616}}, {"method": "BLYP", "program": "our DFT code", "values": {"volume": 14.42, "a": 10.827}, "vCPU_hours": 0.049, "longest_run": "Our DFT code, BLYP single point (22 atoms, 3×3×3 k-mesh, spin-polarised): 12 s on 4 vCPUs (Intel Xeon)"}, {"method": "PBE", "program": "VASP 6.6.1", "values": {"volume": 14.01, "a": 10.722}}, {"method": "PBE", "program": "our DFT code", "values": {"volume": 14.0, "a": 10.719}, "vCPU_hours": 0.046, "longest_run": "Our DFT code, PBE single point (22 atoms, 3×3×3 k-mesh, spin-polarised): 12 s on 4 vCPUs (Intel Xeon)"}, {"method": "PBEsol", "program": "our DFT code", "values": {"volume": 13.54, "a": 10.6}, "vCPU_hours": 0.059, "longest_run": "Our DFT code, PBEsol single point with band energies (22 atoms, 3×3×3 k-mesh, bands at 21 k-points): 15 s on 4 vCPUs (Intel Xeon)"}, {"method": "PBEsol", "program": "VASP 6.6.1", "values": {"volume": 13.55, "a": 10.604}}, {"method": "revPBE", "program": "our DFT code", "values": {"volume": 14.23, "a": 10.778}, "vCPU_hours": 0.056, "longest_run": "Our DFT code, revPBE single point (22 atoms, 3×3×3 k-mesh, spin-polarised): 14 s on 4 vCPUs (Intel Xeon)"}, {"method": "RPBE", "program": "our DFT code", "values": {"volume": 14.32, "a": 10.8}, "vCPU_hours": 0.07, "longest_run": "Our DFT code, RPBE single point with band energies (22 atoms, 3×3×3 k-mesh, bands at 21 k-points): 16 s on 4 vCPUs (Intel Xeon)"}], "GGAs with dispersion forces": [{"method": "BEEF-vdW", "program": "VASP 6.6.1", "values": {"volume": 14.13, "a": 10.755}}, {"method": "optB86b-vdW", "program": "VASP 6.6.1", "values": {"volume": 13.76, "a": 10.657}}, {"method": "optB88-vdW", "program": "VASP 6.6.1", "values": {"volume": 13.89, "a": 10.692}}, {"method": "PBE+D3", "program": "our DFT code", "values": {"volume": 13.77, "a": 10.66}, "vCPU_hours": 0.061, "longest_run": "Our DFT code, PBE+D3 single point (22 atoms, 3×3×3 k-mesh, spin-polarised): 12 s on 4 vCPUs (Intel Xeon)"}, {"method": "rev-vdW-DF2", "program": "VASP 6.6.1", "values": {"volume": 13.8, "a": 10.668}}, {"method": "revPBE+D3", "program": "our DFT code", "values": {"volume": 13.78, "a": 10.664}, "vCPU_hours": 0.061, "longest_run": "Our DFT code, revPBE+D3 single point (22 atoms, 3×3×3 k-mesh, spin-polarised): 14 s on 4 vCPUs (Intel Xeon)"}, {"method": "rVV10", "program": "VASP 6.6.1", "values": {"volume": 14.16, "a": 10.761}}, {"method": "vdW-DF-cx", "program": "VASP 6.6.1", "values": {"volume": 13.63, "a": 10.624}}, {"method": "vdW-DF2", "program": "VASP 6.6.1", "values": {"volume": 14.69, "a": 10.893}}, {"method": "vdW-DF3-opt2", "program": "VASP 6.6.1", "values": {"volume": 13.75, "a": 10.655}}], "meta-GGAs": [{"method": "LAK", "program": "VASP 6.6.1", "values": {"volume": 14.03, "a": 10.729}}, {"method": "MS2", "program": "VASP 6.6.1", "values": {"volume": 13.64, "a": 10.628}}, {"method": "r²SCAN", "program": "our DFT code", "values": {"volume": 13.65, "a": 10.629}, "vCPU_hours": 0.048, "longest_run": "Our DFT code, r²SCAN single point with band energies (22 atoms, 3×3×3 k-mesh, bands at 21 k-points): 9 s on 4 vCPUs (AMD EPYC)"}, {"method": "r²SCAN", "program": "VASP 6.6.1", "values": {"volume": 13.67, "a": 10.635}}, {"method": "r²SCAN", "program": "ABINIT 10.8.3", "values": {"volume": 13.65, "a": 10.629}}, {"method": "r²SCAN+D3", "program": "our DFT code", "values": {"volume": 13.54, "a": 10.603}, "vCPU_hours": 0.072, "longest_run": "Our DFT code, r²SCAN+D3 single point with band energies (22 atoms, 3×3×3 k-mesh, bands at 21 k-points): 18 s on 4 vCPUs (Intel Xeon)"}, {"method": "r²SCAN+D4", "program": "our DFT code", "values": {"volume": 13.59, "a": 10.614}, "vCPU_hours": 0.054, "longest_run": "Our DFT code, r²SCAN+D4 single point (22 atoms, 3×3×3 k-mesh, spin-polarised): 14 s on 4 vCPUs (Intel Xeon)"}, {"method": "r²SCAN+rVV10", "program": "our DFT code", "values": {"volume": 13.53, "a": 10.6}, "vCPU_hours": 0.069, "longest_run": "Our DFT code, r²SCAN+rVV10 single point (22 atoms, 3×3×3 k-mesh, spin-polarised): 17 s on 4 vCPUs (Intel Xeon)"}, {"method": "SCAN", "program": "VASP 6.6.1", "values": {"volume": 13.56, "a": 10.607}}], "hybrid functionals": [{"method": "B3LYP", "program": "our DFT code", "values": {"volume": 14.01, "a": 10.723}, "vCPU_hours": 0.28, "longest_run": "Our DFT code, B3LYP relaxation (22 atoms, 16 k-points, 5 steps): 31 s on 16 vCPUs (AMD EPYC)"}, {"method": "HSE06", "program": "our DFT code", "values": {"volume": 13.63, "a": 10.625}, "vCPU_hours": 0.59, "longest_run": "Our DFT code, HSE06 relaxation (22 atoms, 16 k-points, 4 steps): 82 s on 16 vCPUs (Intel Xeon)"}, {"method": "HSE06", "program": "VASP 6.6.1", "values": {"volume": 13.6, "a": 10.617}}, {"method": "HSE06+D3", "program": "our DFT code", "values": {"volume": 13.36, "a": 10.555}, "vCPU_hours": 0.28, "longest_run": "Our DFT code, HSE06+D3 relaxation (22 atoms, 16 k-points, 4 steps): 25 s on 16 vCPUs (AMD EPYC)"}, {"method": "HSEsol", "program": "our DFT code", "values": {"volume": 13.34, "a": 10.549}, "vCPU_hours": 0.58, "longest_run": "Our DFT code, HSEsol relaxation (22 atoms, 16 k-points, 4 steps): 77 s on 16 vCPUs (Intel Xeon)"}, {"method": "PBE0", "program": "our DFT code", "values": {"volume": 13.63, "a": 10.625}, "vCPU_hours": 0.57, "longest_run": "Our DFT code, PBE0 relaxation (22 atoms, 16 k-points, 4 steps): 90 s on 16 vCPUs (Intel Xeon)"}, {"method": "r²SCAN0", "program": "our DFT code", "values": {"volume": 13.46, "a": 10.581}, "vCPU_hours": 0.36, "longest_run": "Our DFT code, r²SCAN0 relaxation (22 atoms, 16 k-points, 5 steps): 37 s on 16 vCPUs (AMD EPYC)"}, {"method": "r²SCANh", "program": "our DFT code", "values": {"volume": 13.57, "a": 10.61}, "vCPU_hours": 0.39, "longest_run": "Our DFT code, r²SCANh single point with band energies (22 atoms, 3×3×3 k-mesh, bands at 2 k-points): 47 s on 16 vCPUs (Intel Xeon)"}]}, "without_a_value": [{"methods": ["revTPSS in VASP"], "why": "Our set-up doesn't run it."}, {"methods": ["r²SCAN-L in VASP"], "why": "Our set-up doesn't run it."}, {"methods": ["OFR2 in VASP"], "why": "Our set-up doesn't run it."}]}